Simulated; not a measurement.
{"formula": "La3Mg2Au3In", "space_group": "Amm2", "property": "Bader charges", "method": {"name": "r²SCAN, with Bader's analysis of the density", "program": "our DFT code", "known_error": "In our tests on over 100 crystals, our DFT code's and VASP's mean charges of an element differed by 0.01 e in the median, and by about 0.3 e at most, in perchlorates, where our DFT code's match a calculation with all the electrons."}, "notes": ["Sites are numbered by element in the order of the structure's list, and are given only where an element's atoms differ by 0.05 e or more.", "A Bader charge is not an oxidation state: in a salt it's usually smaller, and in an alloy it also counts how the atoms share the space.", "Our own script averages the atoms' charges, and gives any maximum of the density on a bond between two like atoms of a non-metal or metalloid to those atoms.", "Electrons between the atoms, as in an electride, count as an atom's unless the density has a maximum there.", "The values leave out spin–orbit coupling."], "structure": {"cell": {"a": 4.214, "b": 13.612, "c": 7.96}, "sites": [["La", "2a", 0, 0, 0], ["La", "4d", 0, 0.2052, 0.371], ["Mg", "4e", 0.5, 0.1189, 0.698], ["Au", "2a", 0, 0, 0.5971], ["Au", "4e", 0.5, 0.17, 0.0724], ["In", "2b", 0.5, 0, 0.3397]], "relaxed_in": "r²SCAN", "starting_structure": "a calculated one, made by putting other elements into a structure from the Materials Project or the Crystallography Open Database and relaxing it with the learned potential PET-OMat"}, "values": {"mean_charges_e": {"La": 1.44, "Mg": 1.35, "Au": -2.2, "In": -0.41}, "charges_of_unlike_sites_e": {"Au1": -2.47, "Au2": -2.07}, "mean_basin_volumes_Å3": {"La": 23.9, "Mg": 8.8, "Au": 37.1, "In": 27.6}}, "ground_state": {"method": "r²SCAN", "program": "our DFT code", "energy_above_hull_meV_per_atom": 0, "magnetic_order": "none"}, "run_times": {"this_property": ["Our DFT code, r²SCAN single point with Bader charges (9 atoms, 384 k-points): 62 s on 4 vCPUs (AMD EPYC)."]}}